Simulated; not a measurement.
{"formula": "Sr2Ca5Ni2", "space_group": "Cmce", "property": "relaxed structure and formation energy", "method": {"name": "r²SCAN", "program": "dft", "known_error": "On alloys and other crystals with few anions or none in our tests, it missed measured formation enthalpies by 0.05 eV per atom and volumes by 1.5% on average. Its competing phases and elements may have used any of our builds. Put on one zero, their energies agreed within 0.13 meV per atom in nine of ten, but about one magnetic run in fifty ended in another state."}, "notes": ["A learned potential took the relaxation's first steps, and DFT finished it. No distortion of lower symmetry was looked for, except any that an order of spins or orbitals brings, so the crystal may be unstable against one.", "The hull is built from a list of measured and predicted phases of these elements, in the same method. Most of those were relaxed by a learned potential and then loosely by DFT, which in a few left the potential's cell as it was.", "In our tests the cohesive energies of 22 transition metals missed by 0.4 eV per atom on average, and a compound carries its elements' errors in proportion.", "The states at the Fermi level are averaged over about 0.1 eV.", "A label such as Ca1 counts that element's sites, in the structure's order.", "Our list of phases has no other structure of this formula, so none was compared."], "caution": "Some of these results are doubtful; see the notes after them.", "values": {"formation_energy_eV_per_atom": -0.004, "energy_above_hull_meV_per_atom": 57, "cohesive_energy_eV_per_atom": 2.59, "band_gap_eV": 0.0, "states_at_fermi_level_per_eV_per_atom": 0.64, "unenhanced_sommerfeld_coefficient_mJ_per_K2_per_mol_of_atoms": 1.51, "density_g_per_cm3": 2.57, "volume_Å3_per_atom": 35.34, "magnetic_order": "antiferromagnetic", "kind_of_order_is_decided_in_this_method": true, "net_moment_μB_per_formula_unit": 0.0, "dimensions_of_bonding": 3, "is_polar": false, "nearest_neighbours_Å": {"Ni–Ni": 2.34, "Ca–Ni": 2.95, "Sr–Sr": 3.96}, "neighbours": {"Sr": "4 Sr (2 at 3.96 and 2 at 3.97 Å) and 6 Ca (2 at 4.08, 2 at 4.09 and 2 at 4.31 Å)", "Ca1": "4 Ni at 3.13 Å and 8 Ca (4 at 3.46 and 4 at 3.47 Å) [distorted cuboctahedron]", "Ca2": "3 Ni (2 at 2.95 and 1 at 3.11 Å), 8 Ca at 3.46 to 4.03 Å and 3 Sr (1 at 4.08, 1 at 4.09 and 1 at 4.31 Å)", "Ni": "1 Ni at 2.34 Å and 8 Ca (4 at 2.95, 2 at 3.11 and 2 at 3.13 Å)"}, "lowest_mixture_of_other_formulas": [{"formula": "Ca3Ni2", "space_group": "C2/m", "share_of_atoms": 0.556, "formation_energy_eV_per_atom": -0.102, "structure_is_from": "our own calculations"}, {"formula": "Sr2Ca", "space_group": "P-3m1", "share_of_atoms": 0.333, "formation_energy_eV_per_atom": -0.01, "structure_is_from": "our own calculations"}, {"formula": "Ca", "share_of_atoms": 0.111}], "energy_above_that_mixture_meV_per_atom": 57}, "structure": {"cell": {"a": 21.494, "b": 7.687, "c": 7.7}, "sites": [["Sr", "8d", 0.2277, 0, 0], ["Ca", "4a", 0, 0, 0], ["Ca", "16g", 0.0916, 0.1718, 0.3287], ["Ni", "8f", 0, 0.1076, 0.6075]], "relaxed_in": "r²SCAN", "before_relaxation": {"source": "a calculated one from the Alexandria database", "space_group": "Cmce", "cell": {"a": 21.162, "b": 7.719, "c": 7.725}, "sites": [["Sr", "8d", 0.2308, 0, 0], ["Ca", "4a", 0, 0, 0], ["Ca", "16g", 0.0927, 0.1726, 0.3274], ["Ni", "8f", 0, 0.1106, 0.6113]]}}, "notes_on_the_results": {"notes": ["The formation energy is relative to fcc Sr (ferromagnetic in r²SCAN, unlike the real metal; the moments lower that metal by about 8 meV per Sr atom), fcc Ca and ferromagnetic fcc Ni.", "Only some starts reach its moments, and DFT often gives such a metal moments that the real one lacks, so this one's may not be real."]}, "run_times": {"relaxation_and_ground_state": ["The learned potential PET-OMat, first guess at the structure, which DFT may not use (18 atoms): 10 s on 4 vCPUs (Intel Xeon).", "r²SCAN single point, 3 runs (18 atoms): from 31 s (75 k-points, light settings) to 2.2 min (3×3×3 k-mesh, spin-polarised) on 4 vCPUs (Intel Xeon), summing to 3.7 min.", "r²SCAN single point, 7 runs (spin-polarised, light settings): from 15 s (18 atoms, 75 k-points) to 85 s (36 atoms, 36 k-points) on 16 vCPUs, summing to 5.7 min.", "r²SCAN relaxation, 4 runs (18 atoms): from 18 s (75 k-points, 3 steps) to 7.0 min (160 k-points, spin-polarised, 4 steps) on 16 vCPUs, summing to 8.0 min.", "r²SCAN single point with band energies (18 atoms, 160 k-points, bands at 92 k-points, spin-polarised): 4.9 min on 16 vCPUs (Intel Xeon).", "Together these used 5.2 vCPU-hours."]}}